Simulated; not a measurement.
{"formula": "BiGaIr2S6", "space_group": "P2_1/m", "property": "self-trapping of a carrier as a small polaron", "of": {"carrier": "electron"}, "method": {"name": "r²SCAN supercell at one k-point, searched from several distortions in PBEsol, with the carrier's self-interaction avoided by taking its energy from an orbital of the distorted, neutral cell and its forces from a run with a twentieth of it", "program": "VASP 6.6.1, with our DFT code for the permittivities", "known_error": "In 34 cases in oxides and halides, of which only three were free holes, it agreed with measurement on whether a carrier traps itself."}, "notes": ["A starting distortion around a single atom was calculated for Ir and Bi, and for no other element.", "Only a few of the crystal's bonds and sites were distorted, so a trap elsewhere isn't ruled out.", "The values leave out spin–orbit coupling."], "caution": "The crystal's structure or ground state is in some doubt; see the notes after the results.", "values": {"trapping_energy_eV": 0.0}, "structure": {"cell": {"a": 10.56, "b": 3.683, "c": 11.565, "beta": 116.24}, "sites": [["Bi", "2e", 0.0995, 0.25, 0.372], ["Ga", "2e", 0.6623, 0.25, 0.9211], ["Ir", "2e", 0.2516, 0.25, 0.7526], ["Ir", "2e", 0.4572, 0.25, 0.3532], ["S", "2e", 0.0499, 0.25, 0.7963], ["S", "2e", 0.2537, 0.25, 0.1446], ["S", "2e", 0.4587, 0.25, 0.7228], ["S", "2e", 0.6322, 0.25, 0.5699], ["S", "2e", 0.6399, 0.25, 0.107], ["S", "2e", 0.8554, 0.25, 0.3917]], "relaxed_in": "r²SCAN", "starting_structure": "a calculated one from the Open Quantum Materials Database"}, "ground_state": {"method": "r²SCAN", "program": "our DFT code", "energy_above_hull_meV_per_atom": 28, "magnetic_order": "none"}, "notes_on_the_results": {"notes": ["The supercell has 60 atoms, and its images lie 10.6 Å apart. In that cell, at one mean-value k-point, away from Γ, VASP relaxed six starting distortions with PBEsol, in which none bound the electron, and then the likeliest of them with r²SCAN. In r²SCAN, at that k-point, the undistorted cell's lowest empty orbital is 46% on Ir, 26% on S and 25% on Bi, counting only what lies within spheres about the atoms, which would miss much of it if it is s-like.", "No self-trapped electron was found. From the likeliest starting structure it spread too far to count as localised in both functionals, even when the forces that it exerts on the atoms were artificially increased. So the trapping energy is given as 0. A large polaron, wider than the cell, isn't ruled out.", "The remaining notes are on the crystal's structure and ground state.", "Spin–orbit coupling narrows the gap in r²SCAN little, if at all. In our tests on such compounds of Pb, Bi or Po, that gap was typically 20 to 30% narrower than HSE06's, which may itself be too wide."]}, "run_times": {"this_property": ["Our DFT code, r²SCAN single point (20 atoms, 24 k-points): 22 s on 4 vCPUs (AMD EPYC).", "Our DFT code, r²SCAN single point (20 atoms, 100 k-points): 16 s on 16 vCPUs (AMD EPYC).", "Our DFT code, r²SCAN DFPT Γ-point phonons, permittivity and Born charges with their ground state (20 atoms, 70 k-points, further k-points of its own for the field's response): 3.5 min on 16 vCPUs (AMD EPYC).", "pydefect, finite-size charge corrections: 3 s on 4 vCPUs (AMD EPYC)."]}}